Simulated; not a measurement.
{"formula": "CsCa2Cr2H11", "space_group": "I4/mmm", "property": "relaxed structure and formation energy", "method": {"name": "r²SCAN", "program": "dft", "known_error": "On compounds other than oxides and halides in our tests, it missed measured formation enthalpies by 0.06 eV per atom and volumes by 1.6% on average. Its competing phases and elements may have used any of our builds. Put on one zero, their energies agreed within 0.13 meV per atom in nine of ten, but about one magnetic run in fifty ended in another state."}, "notes": ["A learned potential took the relaxation's first steps, and DFT finished it. No distortion of lower symmetry was looked for, except any that an order of spins or orbitals brings, so the crystal may be unstable against one.", "The hull is built from a list of measured and predicted phases of these elements, in the same method. Most of those were relaxed by a learned potential and then loosely by DFT, which in a few left the potential's cell as it was.", "In our tests the cohesive energies of 22 transition metals missed by 0.4 eV per atom on average, and a compound carries its elements' errors in proportion.", "The formation energy leaves out zero-point energy, which matters with so much hydrogen.", "A label such as H1 counts that element's sites, in the structure's order.", "The formation energy is relative to bcc Cs, fcc Ca, antiferromagnetic bcc Cr and H₂ molecules.", "Our list of phases has no other structure of this formula, so none was compared.", "r²SCAN can choose the wrong magnetic order, or give one to a crystal that really has none."], "caution": "Some of these results are doubtful; see the notes after them.", "values": {"formation_energy_eV_per_atom": -0.383, "energy_above_hull_meV_per_atom": 0, "cohesive_energy_eV_per_atom": 2.73, "band_gap_eV": 2.87, "gap_is_direct": false, "least_direct_gap_eV": 2.9, "density_g_per_cm3": 2.7, "volume_Å3_per_atom": 12.6, "magnetic_order": "antiferromagnetic", "kind_of_order_is_decided_in_this_method": true, "net_moment_μB_per_formula_unit": 0.0, "dimensions_of_bonding": 3, "is_polar": false, "nearest_neighbours_Å": {"Cr–H": 1.69, "Ca–H": 2.41, "Cs–H": 2.92}, "neighbours": {"Cs": "8 H at 2.92 Å [distorted CsH₈ cube]", "Ca": "12 H (8 at 2.41 and 4 at 2.68 Å) [distorted CaH₁₂ cuboctahedron]", "Cr": "6 H (1 at 1.69, 4 at 1.71 and 1 at 1.79 Å) [CrH₆ octahedron, angles 82 to 98°]", "H1": "2 Cr at 1.79 Å (180° apart)", "H2": "1 Cr at 1.69 Å and 4 Ca at 2.68 Å", "H3": "1 Cr at 1.71 Å, 2 Ca at 2.41 Å and 1 Cs at 2.92 Å"}, "shortest_distances_of_other_pairs_Å": {"Ca–Cr": 3.18, "Cr–Cr": 3.58, "Ca–Ca": 3.79}, "lowest_mixture_of_other_formulas": [{"formula": "CaCrH5", "space_group": "Pnma", "share_of_atoms": 0.729, "formation_energy_eV_per_atom": -0.351, "structure_is_by_analogy": true}, {"formula": "Cs3CrH6", "space_group": "Fm-3m", "share_of_atoms": 0.208, "formation_energy_eV_per_atom": -0.284, "structure_is_from": "Alexandria"}, {"formula": "CaH2", "space_group": "Pnma", "share_of_atoms": 0.062, "formation_energy_eV_per_atom": -0.673, "structure_is_from": "the Materials Project"}], "energy_above_that_mixture_meV_per_atom": -27}, "structure": {"cell": {"a": 5.361, "c": 14.034}, "sites": [["Cs", "2a", 0, 0, 0], ["Ca", "4d", 0, 0.5, 0.25], ["Cr", "4e", 0, 0, 0.3724], ["H", "2b", 0, 0, 0.5], ["H", "4e", 0, 0, 0.2522], ["H", "16m", 0.2231, 0.2231, 0.3551]], "relaxed_in": "r²SCAN", "before_relaxation": {"source": "a calculated one, made by putting other elements into a structure from the Materials Project or the Crystallography Open Database and relaxing it with the learned potential PET-OMat", "space_group": "I4/mmm", "cell": {"a": 5.419, "c": 13.957}, "sites": [["Cs", "2a", 0, 0, 0], ["Ca", "4d", 0, 0.5, 0.25], ["Cr", "4e", 0, 0, 0.3723], ["H", "2b", 0, 0, 0.5], ["H", "4e", 0, 0, 0.2507], ["H", "16m", 0.2224, 0.2224, 0.354]]}}, "notes_on_the_results": {"notes": ["Through its 12 H, Ca shares faces with 4 Ca and 4 Cr, and corners with 4 Ca. Through its 6 H, Cr shares faces with 4 Ca, and a corner with 1 Cr (Cr–H–Cr 180°). That count leaves out Cs.", "The band gap is indirect, from the zone-boundary point k = (0.5, 0, 0.5) to the zone-boundary point k = (0, 0, 1). The least direct gap lies at the zone-boundary point k = (0, 0, 1). Here k is in the reciprocal axes of the conventional cell.", "Without a U, the gap in r²SCAN of a compound with moments on an open d shell can be several times too narrow."]}, "run_times": {"relaxation_and_ground_state": ["The learned potential PET-OMat, first guess at the structure, which DFT may not use (16 atoms): 9 s on 4 vCPUs (AMD EPYC).", "r²SCAN single point, 10 runs: from 4 s (16 atoms, 75 k-points, light settings) to 22 s (16 atoms, 200 k-points, spin-polarised) on 4 vCPUs, summing to 2.1 min.", "r²SCAN single point, 4 runs (32 atoms, spin-polarised, light settings): from 9 s (36 k-points) to 15 s (32 k-points) on 16 vCPUs (Intel Xeon), summing to 46 s.", "r²SCAN relaxation, 2 runs (16 atoms, 75 k-points, spin-polarised): 9 s (5 steps) and 18 s (4 steps) on 16 vCPUs (Intel Xeon).", "r²SCAN single point with band energies, 2 runs (16 atoms, 200 k-points, spin-polarised): 18 s (bands at 28 k-points) and 25 s (bands at 51 k-points) on 16 vCPUs (Intel Xeon).", "r²SCAN single point with band energies (16 atoms, 200 k-points, bands at 5 k-points, spin-polarised): 14 s on 4 vCPUs (AMD EPYC).", "Together these used 41 vCPU-minutes."]}}